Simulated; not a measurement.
{"material": "amorphous Ge₃₇Sb₂₄S₃₉", "family": "selector and phase-change alloys", "design": {"base": "Ge", "second": "Sb", "second_percent": 24, "third": "S", "third_percent": 39, "fourth": null, "fourth_percent": 0}, "nominal_atomic_percent": {"Ge": 37.0, "S": 39.0, "Sb": 24.0}, "method": "One cell of this glass, which learned potentials quenched from the melt and DFT then relaxed. One cell's values scatter about the glass's. The melts were cooled under a load, which was chosen to bring six trial glasses near their measured densities. So fast a quench leaves more disorder than a real glass has, and the composition may really crystallise or unmix. VASP then calculated the cells in r²SCAN+rVV10 at one k-point, without spin. A cell counts as relaxed if no force is over 0.15 eV/Å. A learned potential proposes how the ions follow a strain or a field, and directions in which it slides are pinned. That can leave one cell's modulus a fifth too high. The moduli are Voigt's averages, an upper bound. Neighbours are counted within 0.4 Å of the sum of their covalent radii but not across four-membered rings, and their means are over the atoms. The mean bond length averages each kind of bond's median. The formation energy is from the elements' crystals and molecules, whose runs had their own cutoff and k-meshes, with no correction. The electrons' responses are plain r²SCAN's. The spectrum is of independent electrons on a finer mesh, with the empty bands raised by HSE06's shift. Tauc's line is fitted where α is 100,000 to 400,000 per cm. The index is at 1550 nm, from that spectrum alone. The index leaves out the defects' absorption, below the Tauc gap or under 0.25 eV in r²SCAN. A nearly gapless cell's index can be a fifth from the others'.", "check_against_measurements": {"summary": "Against measurements on chalcogenide films and glasses, this method's mean error, and its root-mean-square error in a change, were: density 3% low and 4% (32 cases, and 1 with no value); Young's modulus 14% low and 20% (32 cases); index 7% high and 11% (18 cases); dielectric constant κ 4% high and 24% (8 cases, and 2 with no value); Tauc gap 22% low and 29% (27 cases). Over amorphous materials of all sorts, they were 1% high and 2% for 50 bond lengths, and 1% high and 13% for 53 coordination numbers. Between like materials the Tauc gap did no better than predicting no change. There were too few cases to judge dielectric constant κ. No formation energy or thermal conductivity was compared.", "properties": {"density": {"bar": "met", "least_change_taken_as_resolved": "10%"}, "Young's modulus": {"bar": "missed, with an error in a change of 20%, against a bar of 13% and 44% for predicting no change", "least_change_taken_as_resolved": "22%"}, "refractive index": {"bar": "missed, with an error in a change of 11%, against a bar of 3.5% and 22% for predicting no change", "least_change_taken_as_resolved": "13%"}, "mean bond length": {"bar": "missed, with an error in a change of 2.7% among films, against a bar of 2% and 22% for predicting no change", "least_change_taken_as_resolved": "4%"}, "mean coordination number": {"bar": "missed, with an error in a change of 13% (15% among films), against a bar of 10% and 69% for predicting no change", "least_change_taken_as_resolved": "17%"}}, "failed": {"Tauc gap, between like materials": "an error in a change of 29%, against a bar of 9% and 24% for predicting no change"}}, "atoms_in_the_cell": {"Ge": 37, "S": 39, "Sb": 24}, "density_g_per_cm3": 4.37, "youngs_modulus_gpa": 37.381, "mean_coordination": 3.0, "mean_bond_length_angstrom": 2.48, "formation_energy_ev_per_atom": -0.102, "bulk_modulus_gpa": 26.153, "shear_modulus_gpa": 14.813, "failures": [], "structure_from_the_learned_potential": {"cubic_cell_side_angstrom": 13.798, "positions_angstrom": {"Ge": [[1.383, 8.098, 9.814], [4.875, 0.242, 9.514], [0.222, 13.435, 6.653], [10.327, 4.731, 6.563], [9.733, 3.003, 9.621], [7.304, 9.378, 10.167], [4.62, 1.736, 12.72], [12.886, 9.19, 9.58], [4.495, 8.456, 13.423], [2.274, 2.411, 12.81], [6.901, 0.812, 1.229], [6.493, 12.463, 6.204], [9.5, 8.689, 9.152], [2.538, 4.882, 10.549], [9.852, 6.253, 8.508], [10.769, 10.37, 7.416], [12.169, 12.38, 8.109], [2.167, 11.088, 0.433], [12.897, 13.272, 2.431], [12.59, 9.462, 1.178], [3.242, 5.445, 8.236], [4.473, 13.219, 11.812], [7.5, 10.355, 5.057], [12.576, 0.857, 10.638], [13.276, 3.312, 1.039], [5.66, 10.431, 0.713], [9.812, 4.334, 4.166], [13.16, 0.855, 0.45], [8.023, 2.653, 3.692], [0.158, 0.669, 4.3], [6.017, 3.484, 11.465], [0.305, 11.203, 2.039], [6.466, 9.459, 2.915], [6.44, 11.941, 12.67], [7.213, 0.564, 8.725], [3.257, 0.276, 7.602], [7.804, 0.199, 4.647]], "S": [[1.206, 1.325, 7.854], [11.617, 3.001, 10.752], [6.0, 3.603, 3.583], [4.064, 5.947, 4.955], [1.614, 3.912, 0.557], [7.798, 13.619, 13.275], [4.402, 9.212, 3.829], [8.344, 1.438, 10.474], [11.146, 2.557, 3.884], [8.085, 11.145, 11.349], [13.548, 11.46, 9.644], [10.913, 13.744, 9.293], [9.782, 5.488, 0.03], [8.464, 2.353, 1.515], [4.882, 1.671, 1.139], [1.932, 7.264, 7.772], [8.13, 12.508, 7.85], [4.307, 5.107, 11.838], [1.362, 0.423, 13.357], [9.944, 2.657, 7.397], [1.093, 6.426, 11.273], [6.842, 7.676, 11.646], [5.28, 6.415, 8.453], [10.46, 8.407, 11.309], [4.877, 2.646, 9.508], [13.193, 9.945, 12.825], [12.881, 9.349, 7.143], [7.237, 8.508, 6.372], [11.55, 0.056, 12.845], [2.325, 8.787, 0.518], [1.449, 2.954, 10.798], [10.488, 7.624, 5.108], [1.201, 10.574, 3.97], [6.823, 13.074, 2.838], [8.716, 4.982, 9.985], [9.967, 13.086, 4.593], [2.305, 0.49, 3.693], [12.052, 6.194, 9.09], [4.058, 11.898, 1.348]], "Sb": [[3.197, 12.038, 4.322], [2.82, 4.008, 5.968], [8.838, 7.822, 13.137], [6.55, 2.879, 7.597], [12.923, 5.135, 7.034], [12.233, 5.384, 13.316], [4.647, 1.698, 5.778], [5.192, 10.507, 9.005], [2.253, 11.719, 7.028], [10.301, 13.185, 2.104], [2.941, 7.527, 2.808], [6.546, 5.613, 4.873], [3.518, 9.301, 10.953], [10.175, 10.36, 4.75], [13.445, 3.334, 3.781], [11.132, 11.205, 12.274], [10.073, 10.424, 1.153], [10.305, 6.596, 2.648], [7.109, 6.955, 2.328], [2.21, 11.783, 11.662], [4.707, 6.117, 0.974], [12.928, 7.548, 5.388], [4.799, 8.385, 7.024], [13.144, 6.891, 1.883]]}}, "structure_relaxed_by_dft": {"cubic_cell_side_angstrom": 13.763, "positions_angstrom": {"Ge": [[1.34, 8.112, 9.819], [4.887, 0.261, 9.466], [0.195, 13.345, 6.693], [10.308, 4.799, 6.559], [9.713, 3.074, 9.615], [7.568, 9.275, 10.167], [4.649, 1.769, 12.666], [12.76, 9.071, 9.487], [4.575, 8.427, 13.323], [2.3, 2.425, 12.759], [6.83, 0.818, 1.235], [6.436, 12.414, 6.18], [9.923, 8.864, 9.217], [2.534, 4.892, 10.546], [9.96, 6.373, 8.513], [10.693, 10.398, 7.197], [12.032, 12.336, 8.059], [2.126, 11.079, 0.338], [12.849, 13.275, 2.365], [12.545, 9.402, 1.183], [3.189, 5.458, 8.236], [4.478, 13.196, 11.754], [7.444, 10.327, 5.012], [12.478, 0.807, 10.654], [13.288, 3.309, 1.029], [5.648, 10.42, 0.659], [9.782, 4.298, 4.192], [13.13, 0.884, 0.384], [7.953, 2.665, 3.726], [0.122, 0.588, 4.327], [6.094, 3.51, 11.423], [0.284, 11.184, 2.008], [6.399, 9.444, 2.873], [6.461, 11.939, 12.6], [7.218, 0.547, 8.675], [3.251, 0.31, 7.588], [7.788, 0.222, 4.648]], "S": [[1.188, 1.316, 7.833], [11.553, 2.994, 10.801], [5.928, 3.623, 3.615], [3.9, 5.9, 4.911], [1.668, 3.935, 0.536], [7.765, 13.656, 13.227], [4.331, 9.18, 3.789], [8.3, 1.487, 10.431], [11.108, 2.541, 3.717], [8.149, 11.18, 11.307], [13.299, 11.343, 9.671], [10.798, 13.699, 9.281], [9.698, 5.24, 0.213], [8.385, 2.372, 1.54], [4.797, 1.662, 1.149], [1.869, 7.236, 7.745], [8.121, 12.443, 7.801], [4.353, 5.134, 11.761], [1.382, 0.443, 13.277], [10.003, 2.706, 7.403], [1.097, 6.423, 11.301], [6.936, 7.705, 11.77], [5.267, 6.381, 8.394], [10.515, 8.167, 11.857], [4.933, 2.699, 9.459], [13.219, 9.848, 12.804], [12.871, 9.377, 7.067], [7.251, 8.462, 6.331], [11.489, 0.066, 12.837], [2.343, 8.777, 0.415], [1.476, 2.938, 10.736], [10.447, 7.692, 5.098], [1.197, 10.594, 3.965], [6.804, 13.034, 2.84], [8.755, 5.09, 9.955], [9.957, 13.097, 4.46], [2.26, 0.449, 3.638], [12.178, 6.03, 9.028], [4.006, 11.867, 1.314]], "Sb": [[3.218, 12.014, 4.325], [2.732, 3.983, 6.014], [8.801, 7.645, 13.475], [6.541, 2.857, 7.504], [12.951, 5.108, 6.889], [12.119, 5.366, 13.345], [4.584, 1.717, 5.719], [5.394, 10.443, 9.047], [2.29, 11.671, 7.077], [10.251, 13.207, 1.878], [2.818, 7.602, 2.682], [6.381, 5.643, 4.972], [3.611, 9.218, 10.881], [10.113, 10.437, 4.556], [13.427, 3.264, 3.774], [10.98, 10.759, 12.15], [10.013, 10.406, 1.178], [10.158, 6.571, 2.691], [6.953, 6.879, 2.426], [2.273, 11.714, 11.493], [4.63, 6.09, 1.01], [12.898, 7.583, 5.294], [4.821, 8.429, 7.051], [13.01, 6.798, 1.973]]}}, "run_times": ["melt and quench on a learned NEP in LAMMPS, and an anneal on PET-MAD-S 1.6, 6 runs (100 atoms): 835 to 1,007 s each on 4 vCPUs (AMD EPYC, Intel Xeon).", "r²SCAN+rVV10 relaxation in VASP, 6 runs (100 atoms): 490 to 1,308 s each on 16 vCPUs (AMD EPYC, Intel Xeon).", "r²SCAN response to a field in VASP, 3 runs (100 atoms): 1,459 to 2,269 s each on 16 vCPUs (AMD EPYC, Intel Xeon).", "r²SCAN+rVV10 force constants in VASP, 3 runs (100 atoms): 654 to 791 s each on 16 vCPUs (AMD EPYC).", "r²SCAN+rVV10 elastic constants in VASP, 6 runs (100 atoms): 607 to 1,217 s each on 16 vCPUs (AMD EPYC, Intel Xeon).", "HSE06 levels in VASP, 4 runs (100 atoms): 124 to 231 s each on 16 vCPUs (AMD EPYC, Intel Xeon).", "r²SCAN optical spectrum in VASP, 4 runs (100 atoms): 343 to 564 s each on 16 vCPUs (AMD EPYC, Intel Xeon).", "r²SCAN response to a field in VASP, with no result: 3,456 s on 16 vCPUs (Intel Xeon)."]}